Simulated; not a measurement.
{"formula": "YbFe2O4", "space_group": "C2/m", "property": "magnetic ordering temperature, exchange couplings and magnons", "method": {"name": "r²SCAN linear response, with a classical Monte Carlo", "program": "The DFT code and UppASD 6.0.2", "known_error": "For each of ten metals of 3d elements in our tests, it gave too high an ordering temperature, by a factor of up to two, and for SrFeO₃ by four."}, "notes": ["These values belong to the calculated collinear order, which may well not be the real one, and another order would have others.", "The spins are turned slightly, with all the electrons free to relax, and the energy is mapped on E = −Σ J e·e over pairs of unit vectors, so a positive J favours parallel spins.", "The response is on a k-mesh of 588 points, with 152 empty bands and a smearing of 0.1 eV.", "The response leaves out the U with which the crystal was relaxed.", "The Curie–Weiss temperature is much rougher than an ordering temperature, and can have the wrong sign where couplings compete.", "An element's sites are numbered as they come in the structure.", "The remaining notes are on the crystal's structure and ground state.", "A real form can lie above another if it is made at high pressure or temperature. DFT can also misrank two forms, as r²SCAN puts rutile above anatase, and hcp Co above bcc.", "r²SCAN binds trivalent Yb too weakly, by about 0.6 eV for each Yb atom beyond its usual error, and divalent YbCl₂ by 0.4, in our tests against measurement. It also puts Yb's filled 4f levels too high, which narrows the gap of a compound of divalent Yb or closes it.", "r²SCAN+U can choose the wrong magnetic order, or give one to a crystal that really has none.", "With a U, an order of the d orbitals can distort a crystal far more than it really does."], "caution": "Some of these results are doubtful; see the notes after them.", "values": {"curie_temperature_K": null}, "structure": {"cell": {"a": 5.996, "b": 3.456, "c": 8.594, "beta": 103.11}, "sites": [["Yb", "2a", 0, 0, 0], ["Fe", "4i", 0.2155, 0, 0.6432], ["O", "4i", 0.1293, 0, 0.3876], ["O", "4i", 0.2924, 0, 0.8727]], "relaxed_in": "r²SCAN+U (U = 2.5 eV on Fe)", "starting_structure": "a measured one from the Crystallography Open Database"}, "measured": ["The measured magnetic order of its Fe atoms is ferrimagnetic, by magnetisation measurements, on a single crystal (Yoshii et al., Journal of Physics Conference Series, 2013).", "The measured Curie temperature of its Fe atoms is about 250 K, by magnetisation measurements, on a single crystal (Yoshii et al., Journal of Physics Conference Series, 2013).", "A real order can be non-collinear, or repeat over a longer distance than any of the few arrangements that are calculated."], "ground_state": {"method": "r²SCAN+U", "program": "dft", "energy_above_hull_meV_per_atom": 29, "magnetic_order": "ferrimagnetic", "kind_of_order_is_decided_in_this_method": false}, "notes_on_the_results": {"notes": ["Because of the f moments of Yb, none of the figures below is given as a value.", "An oxide or a halide without a gap is often a false metal, whose couplings can be far from the real crystal's.", "In this calculation it is a metal. Its spins are Fe 2.95 μB, with what they induce around them. The moments on Yb (0.72 μB), O1 (0.15 μB) and O2 (0.15 μB) count as induced, and not as spins. Spin–orbit coupling is left out, and the functional describes the f moments of Yb badly, so what follows may be far from the truth.", "The chief couplings in meV, each with the first atom's number of such neighbours and how their spins lie: Fe–Fe +29.1 (2 at 3.11 Å, parallel), +9.2 (1 at 3.14 Å, opposed), −16.8 to −12.2 (6 at 3.46 Å, 67% opposed), +6.0 (1 at 4.64 Å, opposed), −2.1 (4 at 5.79 Å, half opposed), +1.4 (2 at 5.99 Å, opposed), +1.0 (2 at 5.99 Å, opposed), −0.8 (2 at 5.99 Å, parallel), +0.27 (1 at 7.97 Å, parallel), +0.10 (3 at 7.97 Å, 67% opposed).", "All of one atom's couplings add up to: Fe +49.7 meV. In such a sum each counts as positive where it favours this order. The model fades them out between 7 and 14 Å, and each sum is of the faded ones, though the chief couplings are given whole. In the model, parallel spins lie 32 meV per spin above this order, with the structure held.", "Cooled in UppASD, the model ends in a spiral or canted state, 8.8 meV per spin below this order. That gain is 26.1% of the cooled state's energy. In that state the Fe–Fe pairs at 3.11 Å that are parallel in this order have a mean cosine of +0.71, and the Fe–Fe pairs at 3.46 Å that are parallel in this order have a mean cosine of 0.00.", "In a classical Monte Carlo (UppASD) the cooled state orders at 91 K, against 259 K in mean field. That state isn't the collinear order that was calculated. Couplings from small turns may not hold so far from the calculated order, so they suggest only that turning some spins would lower it. In one direction its order has next to no stiffness, since its layers or chains are hardly coupled or since couplings cancel, and a lone layer or chain of such spins never quite orders. So the Monte Carlo's figure is only an estimate: the temperature at which the order spreads across the finite sample that was simulated, or across one of its layers. Whether and where the real crystal orders would depend on its anisotropy and on quantum fluctuations, which are left out. The Curie–Weiss temperature is −55 K. In a ferrimagnet the Curie–Weiss temperature describes only the susceptibility far above the transition, and says little about the transition itself.", "The remaining notes are on the crystal's structure and ground state.", "The crystal's structure is within 0.1 Å of space group R-3m.", "The crystal's relaxation began in space group R-3m with 7 atoms in the primitive cell, and didn't keep that symmetry.", "One compound that might be among its lowest competing phases, Yb₄Fe₉O₁₇ (structure by analogy, space group C2, with 30 atoms in its primitive cell), went uncalculated, so the energy above the hull may be too low.", "Another structure of this formula, one from the Materials Project in space group P2/m, lies 10 meV per atom below the crystal.", "The lowest calculated mixture of competing phases rests on the fitted energy of Fe, with which that metal's compounds are usually off by 0.1 eV for each of its atoms, and seldom by over 0.3. Alloys and other metal-rich compounds of Fe are left out in r²SCAN+U, and one of them might lower the mixture.", "The magnetic order is undecided, since the lowest states are too close to rank with confidence.", "The crystal comes out as a metal with its U, which suits insulators: a U favours moments, and an order of charges or orbitals that would open a gap can be missed."]}, "run_times": {"this_property": ["r²SCAN single point, with its SCF unconverged (14 atoms, 96 k-points, spin-polarised, light settings): 10 min on 4 vCPUs (AMD EPYC).", "r²SCAN single point (14 atoms, 96 k-points, spin-polarised, light settings): 4.7 min on 16 vCPUs (AMD EPYC).", "r²SCAN single point with exchange couplings (14 atoms, 588 k-points, spin-polarised): 4.3 h on 32 vCPUs (AMD EPYC).", "UppASD, classical Heisenberg Monte Carlo temperature scan with the model's ground state (4 spins and 530 couplings per cell, supercells of some thousands of spins): 90 s on 16 vCPUs (AMD EPYC).", "Together these used 141 vCPU-hours."]}}